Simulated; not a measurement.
{"formula": "CrZrTaO6", "space_group": "P4_2nm", "property": "effective masses", "method": {"name": "r²SCAN+U without spin–orbit coupling or phonons, as the bare bands' conductivity masses, averaged over each edge's carriers at 300 K", "program": "The DFT code and BoltzTraP2 26.3.1"}, "notes": ["A carrier's mass is the harmonic mean over directions.", "The distance to the next band is the least at one k-point, among the states within 0.1 eV of the edge.", "The masses are averaged over magnetic domains.", "The moments are held in their order, which a real crystal may have lost at 300 K. Another order, even of nearly the same energy, can halve or double a heavy mass.", "These masses can depend strongly on the U, and with the same U two codes differed by a quarter in one of our tests. Real carriers in such a crystal may hop as small polarons, which are left out.", "The remaining notes are on the crystal's structure and ground state.", "In our tests on oxides, the gap in r²SCAN with a U missed measured ones by 0.5 eV on average, and was about as often too wide as too narrow.", "r²SCAN+U can choose the wrong magnetic order, or give one to a crystal that really has none."], "caution": "Some of these results are doubtful; see the notes after them.", "values": {"electron_mass_mₑ": 1.5, "electron_masses_by_direction_mₑ": {"in the ab plane": 2.0, "along c": 1.0}, "electron_density_of_states_mass_mₑ": 1.4, "effective_density_of_conduction_states_at_300_K_per_cm3": 4.3e+19, "distance_to_the_next_conduction_band_of_its_spin_eV": 0.32, "hole_mass_mₑ": 7.1, "hole_masses_by_direction_mₑ": {"in the ab plane": 5.8, "along c": 12}, "hole_density_of_states_mass_mₑ": 11, "effective_density_of_valence_states_at_300_K_per_cm3": 8.9e+20, "distance_to_the_next_valence_band_of_its_spin_eV": 0.0}, "structure": {"cell": {"a": 4.723, "c": 9.304}, "sites": [["Cr", "2a", 0, 0, 0], ["Zr", "2a", 0, 0, 0.3306], ["Ta", "2a", 0, 0, 0.6658], ["O", "4c", 0.1876, 0.1876, 0.833], ["O", "4c", 0.1988, 0.1988, 0.5095], ["O", "4c", 0.2008, 0.2008, 0.161]], "relaxed_in": "r²SCAN+U (U = 1 eV on Cr)", "starting_structure": "a calculated one from the Alexandria database"}, "ground_state": {"method": "r²SCAN+U", "program": "dft", "energy_above_hull_meV_per_atom": 32, "magnetic_order": "antiferromagnetic"}, "notes_on_the_results": {"notes": ["The magnetic cell is twice as large as the crystal's primitive cell. That folds the bands, so the next band can be the same one, brought from another wavevector.", "A check of the slopes at some points suggests that the interpolation makes the holes about 12% too heavy."], "on_the_method": {"known_error": "We have no test on magnets or on bands as narrow as its holes', whose masses depend strongly on the functional and the U, and whose real carriers often hop as small polarons."}}, "run_times": {"this_property": ["r²SCAN+U single point with band energies, 7 runs (36 atoms, 96 k-points, spin-polarised): from 44 s (bands at 12 k-points) to 5.6 min (bands at 320 k-points) on 16 vCPUs (AMD EPYC), summing to 23 min.", "BoltzTraP2, band interpolation and Boltzmann transport (36 atoms, 16 bands, 580 irreducible k-points): 24 s on 4 vCPUs (Intel Xeon).", "Together these used 6.0 vCPU-hours."]}}